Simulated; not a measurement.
{"material": "amorphous SiO₂/largely crystalline HfO₂ with an oxide layer of 75% Sc and 25% Mo", "family": "dipole layers between amorphous silica and largely crystalline hafnia", "design": {"dopant": "Sc", "codopant": "Mo", "share": 25}, "added_cations_1e14_per_cm2": {"Mo": 1.81, "Sc": 5.44}, "method": "Learned potentials made this structure. NEP89 quenched the two films, and PET-MAD relaxed them, and then, with every mass set to 25 u, melted the middle of the stack at 5000 K, held it at 3200 K for 4.5 ps, cooled it to 1400 K in 9 ps and then to 100 K, and relaxed it. r²SCAN at 500 eV (PAW, Γ point, dipole correction) then relaxed it for up to 12 steps, towards 0.12 eV/Å. Atoms tagged 0 stayed where the potentials put them, and those tagged 2 moved as one body. The undoped stacks' and crystalline oxides' values were calculated beforehand in the DFT code, with the same PAW files. A threshold shift is the vacuum step of a blank, which is the same stack with a layer of HfO₂, less this stack's.", "check_against_measurements": "This method missed its check: for six elements, differences between mean shifts were 0.32 V off, where 0.25 was allowed and predicting no change gives 0.44. That supports a large change's direction, and not its size. The other quantities are unchecked. No measured shift was compared for Mo. Measured with Sc alone, in other stacks: −0.05 V for a whole film of its oxide, with fixed charge taken out (Adachi et al., ECS Transactions 11(4), 157, 2007).", "limits": "There is no silicon channel, gate metal or fixed charge, and the layer was put at the interface by hand. The potentials have no explicit long-range electrostatics. PET-MAD's energies favour large dipoles more than r²SCAN's do, so it probably exaggerates differences between layers. The slab's free faces can set its gap. The melt's height is fixed by an assumed volume for each oxide, which the added thickness mostly repeats.", "note": "This is one small glass. Its step scatters from glass to glass by 0.6 to 1.2 V, depending on the layer, so only the mean of many is a prediction. A state's shares are as the DFT code divides it among the atoms, and another division would give other shares.", "zero_of_the_shifts": "The blank only adds HfO₂ to HfO₂, which should shift nothing, yet its vacuum step lies 0.26 ± 0.05 V from that of the stack with no layer, for an unknown cause. So the zero of these shifts is unsure by about that much, and those from the blank were mostly more negative than the measured ones. This layer's mean shift is negative from the blank and positive from the stack with no layer, so the calculation doesn't show which way it moves a threshold.", "threshold_shift_of_all_cells_V": {"mean": -0.052, "standard_error": 0.078, "cells": 125, "mean_from_the_stack_with_no_layer": 0.204}, "r2SCAN": {"vacuum_step_hafnia_less_silica_eV": -1.657, "slab_gap_eV": 2.633, "highest_filled_state_shares": {"O": 0.95, "Si": 0.0, "Hf": 0.05, "Sc": 0.0, "Mo": 0.0}, "lowest_empty_state_shares": {"O": 0.36, "Si": 0.01, "Hf": 0.0, "Sc": 0.04, "Mo": 0.59}, "threshold_shift_V": -0.238, "largest_force_left_eV_per_angstrom": 0.142, "dopants": {"Mo": {"effective_coordination_number": 4.34, "oxygen_bond_angstrom": 1.828, "share_of_its_oxygens_on_Si": 0.33, "share_of_its_oxygens_on_Hf": 0.11}, "Sc": {"effective_coordination_number": 5.35, "oxygen_bond_angstrom": 2.103, "share_of_its_oxygens_on_Si": 0.24, "share_of_its_oxygens_on_Hf": 0.72}}, "Si_O_Si_bridges": 41, "oxygens_on_one_Si": 14, "O_O_bonds": 0}, "structure_from_the_learned_potentials": {"cell_angstrom": [10.5, 10.5, 29.0], "elements": "O O O O Si Si O Si Si Si Si O O Si O O O O Si O O O Si O O O Si Si O Si Si Si Si O O O O Si O O O Si O Si O O O O Si O O O O O O Si Si O Si O O O O O Si O O O O Si O O Hf O O O O O O O O O O O O O O Hf O Hf O Hf O O Hf O O O O O Hf Hf O Hf O O O O O Hf O Hf Hf Hf O Hf O Hf O Hf O O O O O O Hf Hf Hf O Hf O O O Hf Hf Hf O O O O Hf Hf O O O O Sc O Sc O Sc O Sc Mo O Mo O Sc O O O O O O Sc O", "tags": "11100110101111110100100100100100010101110111101110000011010011101010010111211112112221122211221212112121222222211222121212121112221211212112111211111111111111111111111", "positions_angstrom": [[0.821, 3.072, 10.26], [0.571, 5.862, 14.76], [0.938, 4.727, 17.885], [1.158, 9.436, 7.25], [10.282, 9.322, 8.057], [6.647, 6.854, 14.218], [3.726, 10.47, 10.87], [3.871, 9.848, 6.565], [6.425, 0.563, 16.146], [7.702, 5.45, 6.516], [3.387, 0.43, 9.337], [5.952, 6.264, 10.892], [1.344, 5.652, 10.957], [6.937, 9.103, 11.985], [2.447, 6.528, 13.053], [8.616, 5.069, 12.346], [6.388, 6.367, 6.317], [10.347, 0.502, 11.232], [8.786, 3.986, 8.909], [4.925, 8.612, 6.395], [10.154, 4.868, 9.032], [4.45, 1.598, 8.886], [5.206, 7.167, 7.078], [8.296, 9.171, 11.11], [5.641, 7.363, 8.643], [8.546, 9.056, 5.477], [2.813, 6.142, 11.524], [4.771, 2.083, 7.373], [7.656, 3.997, 5.782], [1.064, 4.595, 9.724], [1.164, 9.407, 5.639], [3.706, 4.853, 7.973], [9.131, 0.048, 5.88], [4.83, 4.663, 9.169], [3.899, 6.18, 7.037], [8.351, 3.385, 10.306], [9.299, 10.493, 7.509], [7.816, 3.771, 11.797], [4.355, 1.021, 13.624], [2.938, 9.182, 13.221], [9.624, 7.906, 7.596], [9.916, 9.376, 11.116], [1.736, 2.384, 16.167], [7.904, 1.178, 13.679], [5.8, 8.926, 10.817], [0.422, 7.996, 5.23], [1.825, 0.897, 9.397], [6.202, 3.821, 11.506], [5.214, 4.826, 10.751], [3.931, 3.467, 7.141], [6.352, 2.299, 7.241], [4.395, 0.877, 6.33], [0.125, 0.099, 5.173], [2.744, 9.601, 5.38], [7.118, 10.418, 12.96], [1.032, 1.52, 10.683], [9.46, 7.758, 5.96], [10.37, 8.246, 12.189], [7.792, 2.586, 6.587], [8.871, 6.288, 5.74], [5.947, 5.415, 14.494], [7.998, 2.478, 12.75], [6.474, 7.845, 12.933], [8.246, 1.367, 5.597], [5.211, 7.536, 10.211], [8.867, 2.793, 7.798], [2.057, 1.637, 11.911], [2.251, 5.004, 8.672], [7.91, 5.144, 8.122], [2.219, 5.94, 14.552], [3.472, 9.816, 8.152], [10.497, 9.117, 9.626], [2.156, 9.82, 18.447], [6.24, 4.399, 17.872], [1.678, 9.72, 23.824], [6.312, 1.159, 17.695], [3.869, 7.87, 18.074], [3.402, 2.796, 20.046], [3.368, 6.085, 20.112], [6.921, 6.221, 23.827], [5.952, 2.691, 19.832], [5.051, 10.278, 15.855], [1.993, 7.969, 22.007], [9.736, 9.724, 23.775], [9.733, 6.229, 23.782], [8.693, 9.704, 20.223], [9.738, 3.002, 15.843], [5.774, 0.972, 23.396], [4.523, 4.479, 21.814], [8.365, 6.225, 22.305], [9.143, 8.496, 18.012], [7.594, 9.808, 18.536], [4.523, 0.972, 21.809], [7.249, 4.474, 22.011], [4.686, 4.458, 15.921], [7.248, 0.973, 22.011], [8.693, 6.255, 20.061], [4.479, 6.232, 23.772], [8.531, 6.16, 16.783], [8.835, 4.249, 18.243], [5.777, 4.473, 23.399], [4.688, 1.02, 19.66], [7.247, 7.974, 22.014], [7.429, 6.015, 18.502], [1.996, 0.972, 22.007], [9.775, 0.973, 21.821], [9.735, 2.723, 23.776], [6.922, 9.724, 23.827], [1.994, 4.476, 22.002], [3.111, 9.721, 22.291], [4.48, 9.724, 23.764], [10.146, 1.0, 19.763], [4.141, 8.422, 16.183], [0.531, 0.971, 23.402], [9.774, 4.476, 21.822], [5.773, 7.973, 23.4], [0.956, 0.896, 18.2], [0.531, 4.472, 23.403], [8.313, 7.021, 14.363], [0.528, 7.97, 23.406], [0.717, 9.726, 20.022], [1.677, 6.218, 23.825], [7.579, 9.93, 16.403], [1.678, 2.725, 23.818], [4.699, 2.602, 15.917], [2.646, 9.696, 16.429], [4.74, 4.439, 19.614], [3.114, 6.223, 22.294], [8.363, 9.723, 22.303], [4.48, 2.724, 23.763], [10.159, 4.49, 19.77], [6.922, 2.723, 23.823], [0.701, 2.798, 19.803], [3.41, 9.815, 20.083], [8.365, 2.723, 22.302], [10.18, 8.034, 19.691], [3.112, 2.725, 22.289], [5.907, 6.09, 19.881], [8.651, 2.752, 20.238], [9.776, 7.97, 21.821], [0.741, 6.219, 19.933], [2.247, 6.265, 18.482], [7.502, 2.713, 18.554], [4.523, 7.972, 21.811], [2.947, 6.92, 15.657], [9.446, 0.869, 14.19], [3.788, 4.843, 11.538], [8.108, 7.996, 16.228], [1.805, 0.802, 14.267], [10.014, 4.846, 16.416], [3.602, 7.289, 10.625], [5.05, 7.981, 19.753], [3.49, 1.074, 18.047], [9.822, 6.499, 13.037], [3.131, 0.286, 12.663], [0.571, 3.156, 13.532], [0.404, 2.023, 14.75], [6.074, 7.714, 15.518], [3.329, 1.098, 15.718], [5.942, 9.881, 19.706], [3.031, 4.578, 14.834], [8.718, 1.064, 18.352], [6.696, 7.886, 18.152], [1.238, 7.979, 18.221], [7.021, 1.535, 15.011], [2.038, 2.645, 18.219], [3.636, 4.707, 17.828]]}, "structure_after_r2SCAN": {"cell_angstrom": [10.5, 10.5, 29.0], "elements": "O O O O Si Si O Si Si Si Si O O Si O O O O Si O O O Si O O O Si Si O Si Si Si Si O O O O Si O O O Si O Si O O O O Si O O O O O O Si Si O Si O O O O O Si O O O O Si O O Hf O O O O O O O O O O O O O O Hf O Hf O Hf O O Hf O O O O O Hf Hf O Hf O O O O O Hf O Hf Hf Hf O Hf O Hf O Hf O O O O O O Hf Hf Hf O Hf O O O Hf Hf Hf O O O O Hf Hf O O O O Sc O Sc O Sc O Sc Mo O Mo O Sc O O O O O O Sc O", "tags": "11100110101111110100100100100100010101110111101110000011010011101010010111211112112221122211221212112121222222211222121212121112221211212112111211111111111111111111111", "positions_angstrom": [[0.877, 3.194, 10.32], [0.698, 6.047, 14.53], [1.221, 5.138, 17.571], [1.158, 9.436, 7.25], [10.282, 9.322, 8.057], [6.799, 7.176, 14.045], [3.672, 10.409, 10.864], [3.871, 9.848, 6.565], [6.602, 0.93, 15.953], [7.702, 5.45, 6.516], [3.381, 0.436, 9.327], [5.941, 6.42, 10.915], [1.357, 5.827, 10.928], [7.025, 9.358, 11.829], [2.566, 6.876, 12.958], [8.687, 5.316, 12.145], [6.388, 6.367, 6.317], [10.398, 0.655, 11.166], [8.786, 3.986, 8.909], [4.925, 8.612, 6.395], [10.142, 4.894, 9.053], [4.45, 1.598, 8.886], [5.206, 7.167, 7.078], [8.41, 9.279, 11.019], [5.641, 7.363, 8.643], [8.546, 9.056, 5.477], [2.845, 6.344, 11.456], [4.771, 2.083, 7.373], [7.656, 3.997, 5.782], [1.067, 4.699, 9.74], [1.164, 9.407, 5.639], [3.706, 4.853, 7.973], [9.131, 0.048, 5.88], [4.836, 4.716, 9.181], [3.899, 6.18, 7.037], [8.303, 3.413, 10.281], [9.299, 10.493, 7.509], [7.863, 3.987, 11.734], [4.544, 1.441, 13.239], [3.643, 9.422, 13.632], [9.624, 7.906, 7.596], [10.015, 9.534, 11.069], [1.947, 2.755, 15.876], [8.112, 1.416, 13.53], [5.902, 9.116, 10.644], [0.422, 7.996, 5.23], [1.853, 0.999, 9.34], [6.234, 4.007, 11.542], [5.222, 4.971, 10.753], [3.931, 3.467, 7.141], [6.352, 2.299, 7.241], [4.395, 0.877, 6.33], [0.125, 0.099, 5.173], [2.744, 9.601, 5.38], [7.288, 10.7, 12.768], [1.111, 1.636, 10.644], [9.46, 7.758, 5.96], [10.534, 8.475, 12.168], [7.792, 2.586, 6.587], [8.871, 6.288, 5.74], [6.176, 5.708, 14.285], [8.229, 2.763, 12.698], [6.509, 8.159, 12.794], [8.246, 1.367, 5.597], [5.251, 7.688, 10.177], [8.867, 2.793, 7.798], [2.195, 1.696, 11.816], [2.251, 5.004, 8.672], [7.91, 5.144, 8.122], [2.344, 6.233, 14.441], [3.472, 9.816, 8.152], [10.591, 9.183, 9.609], [2.461, 10.257, 18.201], [6.522, 4.802, 17.567], [2.053, 10.167, 23.519], [6.534, 1.545, 17.494], [4.153, 8.305, 17.691], [3.733, 3.222, 19.759], [3.716, 6.565, 19.754], [7.295, 6.669, 23.522], [6.28, 3.123, 19.566], [5.241, 10.661, 15.621], [2.367, 8.417, 21.703], [10.11, 10.172, 23.47], [10.107, 6.676, 23.477], [9.042, 10.148, 19.926], [9.912, 3.288, 15.611], [6.148, 1.42, 23.091], [4.898, 4.927, 21.509], [8.74, 6.673, 22.0], [9.437, 8.913, 17.711], [7.895, 10.203, 18.283], [4.897, 1.42, 21.504], [7.623, 4.922, 21.706], [4.966, 4.785, 15.711], [7.622, 1.421, 21.706], [9.047, 6.687, 19.766], [4.853, 6.679, 23.468], [8.831, 6.574, 16.518], [9.124, 4.662, 17.982], [6.152, 4.921, 23.094], [5.034, 1.432, 19.348], [7.622, 8.421, 21.709], [7.736, 6.41, 18.25], [2.371, 1.42, 21.702], [10.15, 1.421, 21.516], [10.109, 3.171, 23.471], [7.296, 10.171, 23.522], [2.368, 4.923, 21.697], [3.485, 10.169, 21.986], [4.854, 10.172, 23.459], [10.449, 1.443, 19.453], [4.207, 8.833, 15.661], [0.905, 1.419, 23.097], [10.149, 4.923, 21.517], [6.147, 8.42, 23.095], [1.261, 1.354, 17.927], [0.906, 4.92, 23.098], [8.454, 7.361, 14.119], [0.903, 8.418, 23.101], [1.037, 10.175, 19.744], [2.052, 6.666, 23.52], [7.759, 10.297, 16.171], [2.052, 3.173, 23.514], [4.967, 2.934, 15.675], [2.83, 10.128, 16.195], [5.048, 4.866, 19.33], [3.488, 6.671, 21.989], [8.738, 10.171, 21.998], [4.855, 3.172, 23.458], [10.508, 4.956, 19.47], [7.296, 3.171, 23.518], [1.031, 3.252, 19.529], [3.752, 10.254, 19.793], [8.74, 3.171, 21.997], [10.51, 8.468, 19.38], [3.487, 3.172, 21.984], [6.246, 6.48, 19.617], [8.986, 3.165, 19.932], [10.15, 8.418, 21.516], [1.097, 6.657, 19.596], [2.582, 6.739, 18.083], [7.804, 3.115, 18.279], [4.897, 8.419, 21.506], [2.875, 7.226, 15.645], [9.645, 1.068, 14.053], [3.783, 5.021, 11.515], [8.32, 8.386, 15.977], [2.027, 0.964, 14.121], [10.214, 5.169, 16.195], [3.631, 7.473, 10.546], [5.327, 8.368, 19.385], [3.775, 1.514, 17.765], [9.944, 6.694, 12.856], [3.302, 0.433, 12.679], [0.768, 3.328, 13.313], [0.574, 2.281, 14.597], [6.225, 8.022, 15.344], [3.552, 1.49, 15.55], [6.257, 10.274, 19.443], [3.277, 4.948, 14.668], [8.997, 1.476, 18.043], [7.02, 8.27, 17.917], [1.528, 8.443, 17.948], [7.235, 1.87, 14.825], [2.352, 3.115, 17.983], [3.904, 5.046, 17.565]]}, "run_times": ["melt and quench of 2 cells with the learned potential PET-MAD, 64 runs (167 atoms): 2,486 to 5,265 s each on 4 vCPUs (AMD EPYC, Intel Xeon).", "r²SCAN relaxation, 127 runs (167 atoms): 100 to 968 s each on 16 vCPUs (AMD EPYC, Intel Xeon).", "HSE06 single point, 4 runs (167 atoms): 435 to 449 s each on 16 vCPUs (AMD EPYC)."]}